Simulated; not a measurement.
{"formula": "NaPuCl6", "space_group": "Fm-3m", "property": "refractive index and optical absorption", "method": {"name": "r²SCAN+rVV10 by independent particles, moved to HSE06's gap, without excitons, local fields, phonons or spin–orbit coupling", "program": "dft", "known_error": "We have no test on magnets, and in our tests on 54 other crystals with direct gaps over 1.2 eV, it missed the refractive index measured below the gap by 3% on average."}, "notes": ["Spin–orbit coupling, which is left out, splits a partly filled f shell, and may change the gap and this spectrum markedly.", "The onsets share the error of HSE06's gap. We have no test on such magnets, and in our tests on four magnetic dioxides of actinides HSE06 missed the measured gap by 0.3 eV on average.", "The remaining notes are on the crystal's structure and ground state.", "A partly filled 5f shell has several states in r²SCAN, and a calculation can end in one that is up to 0.1 eV per atom above the lowest, with another gap and another ranking of the magnetic orders.", "r²SCAN puts the filled 5f levels of plutonium too high and the empty ones too low, so the real gap may be much wider than r²SCAN's, as it was by 1.5 to 2 eV in our tests of three dioxides.", "r²SCAN+rVV10 can choose the wrong magnetic order, or give one to a crystal that really has none."], "caution": "Some of these results are doubtful; see the notes after them.", "values": {"refractive_index_at_long_wavelengths": 1.77, "electronic_permittivity": 3.13, "refractive_index_at_589_nm": 2.03, "abbe_number": null, "onset_of_direct_absorption_at_1_per_μm_eV": 2.07, "onset_above_band_gap_eV": 0.05, "onset_of_direct_absorption_at_10_per_μm_eV": 2.27, "direct_absorption_at_589_nm_per_μm": 1.2, "efficiency_of_an_ideal_solar_cell_0.5_μm_thick_by_direct_absorption_percent": 19.8}, "structure": {"cell": {"a": 10.535}, "sites": [["Na", "4a", 0, 0, 0], ["Pu", "4b", 0.5, 0.5, 0.5], ["Cl", "24e", 0.2619, 0, 0]], "relaxed_in": "r²SCAN+rVV10", "starting_structure": "a calculated one from the Alexandria database"}, "ground_state": {"method": "r²SCAN+rVV10", "program": "dft", "energy_above_hull_meV_per_atom": 140, "magnetic_order": "antiferromagnetic", "kind_of_order_is_decided_in_this_method": false}, "notes_on_the_results": {"notes": ["Every transition is moved up by 1.11 eV, which makes the least direct gap 2.03 eV, as in HSE06. That is also its band gap, to within 0.02 eV.", "The transition across r²SCAN+rVV10's least direct gap is forbidden or nearly so: its Kane energy 2|p|²/m is under 0.01 eV. No transition at that point up to 3.0 eV higher has a mean Kane energy of 1 eV.", "Some polarisation reaches 1 per μm at 2.05 eV, and at 2.22 eV all of them do, a spread of 0.17 eV.", "Up to 9 eV, the mean ε₂, smoothed by 0.1 eV, has 6 peaks, of which the lowest in energy and the most prominent are 1.6 at 2.8 eV, 4.3 at 5.1 eV, 2.2 at 7.1 eV and 2.4 at 8.8 eV.", "Light of 589 nm lies above the direct gap, so the index there is the real part of a complex one, which we haven't tested and which can change fast with the wavelength. The mean index doesn't rise from 656 nm to 486, where it is 1.92 and 1.87, so it has no Abbe number.", "Sunlight (AM1.5G) offers 14.2 mA/cm² above the band gap of 2.02 eV, of which a film 500 nm thick on a mirror, with no reflection at its front, absorbs 12.6. With only the radiative loss of a perfect absorber with that gap, a film's efficiency would be 19.8%. That is as uncertain as the absorption near the edge.", "The shift exceeds the gap that it corrects, so the strength of the absorption near the edge is uncertain. Where that absorption is strong, the index is uncertain too, even at long wavelengths. In a magnet one shift for all transitions is crude, and those within an ion's own shell, which colour many such crystals, are missing. Its magnetic order, with its orbitals, has less symmetry than the given structure, and so adds to any difference between polarisations. Domains, or warmth, would average that part out. With Pu, spin–orbit coupling could lower the edge by anything from almost nothing to about 1.2 eV, and no value from this spectrum is corrected for that. If p, d or f levels of Pu form a band edge, spin–orbit coupling mixes them, which can brighten a weak or forbidden transition, though not one that parity forbids, and can shrink the spread between polarisations. r²SCAN+rVV10 misplaces the f levels of Pu, so the transitions from or to them are unreliable.", "The order of its spins splits polarisations that the given structure makes alike, so the spread of the onsets is unsure, and the birefringence may owe something to that order.", "The remaining notes are on the crystal's structure and ground state.", "The ground state's moments on plutonium are the spins alone, without the orbital moments that spin–orbit coupling brings. The real moments on plutonium, and their order, may be quite different, or they may vanish.", "The magnetic order is undecided, since the lowest states are too close to rank with confidence. The spins lie 7.4 Å or more apart and hardly couple, so they would be paramagnetic at all but the lowest temperatures.", "A distortion to a lower symmetry shifts atoms by up to 0.02 Å, which is averaged out in the structure that is given."]}, "run_times": {"this_property": ["HSE06 single point with band energies, with its SCF unconverged, 2 runs (16 atoms, 15 k-points, bands at 8 k-points, spin-polarised): 96 s to 3.0 min each on 16 vCPUs (Intel Xeon).", "PBEsol+U single point, 2 runs (16 atoms, 4 k-points, spin-polarised): 20 to 33 s each on 4 vCPUs (Intel Xeon).", "PBEsol+U search for the lowest filling of the orbitals (16 atoms, 4 k-points, spin-polarised, light settings): 1.7 min on 4 vCPUs (Intel Xeon).", "HSE06 single point (16 atoms, 15 k-points, spin-polarised): 18 min on 16 vCPUs (Intel Xeon).", "HSE06 single point with band energies (16 atoms, 15 k-points, bands at 8 k-points, spin-polarised): 17 min on 16 vCPUs (Intel Xeon).", "r²SCAN+rVV10 single point with independent-particle optics, 2 runs (16 atoms, 64 k-points, spin-polarised): 82 s (1 k-point for the optics, 52 empty bands) and 25 min (123 empty bands, k·p interpolation between the k-points) on 16 vCPUs.", "Together these used 18 vCPU-hours."]}}